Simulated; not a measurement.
{"formula": "Na2LiPSe4", "space_group": "I-4", "property": "band gap", "method": {"name": "HSE06, without phonons or spin–orbit coupling, but for the values that name the coupling", "program": "dft", "known_error": "In our tests on 150 semiconductors to which it gave 1 to 4 eV, HSE06 missed the measured gap by 0.3 eV on average, and was up to about 1 eV too narrow in ionic ones."}, "notes": ["In our tests on 16 gaps under 4 eV, HSE06 with the coupling was 0.2 eV narrower than measured on average, and it can be 1 eV narrower in an ionic crystal.", "Coordinates of k are in the reciprocal axes of the conventional cell."], "values": {"band_gap_eV": 2.3, "gap_type": "direct", "valence_top_at": "zone-boundary point k = (0, 0, 1)", "conduction_bottom_at": "zone-boundary point k = (0, 0, 1)", "least_direct_gap_eV": 2.3, "band_gap_with_spin_orbit_eV": 2.24}, "structure": {"cell": {"a": 7.107, "c": 7.682}, "sites": [["Na", "2a", 0, 0, 0], ["Na", "2c", 0, 0.5, 0.25], ["Li", "2b", 0, 0, 0.5], ["P", "2d", 0, 0.5, 0.75], ["Se", "8g", 0.1641, 0.3001, 0.5895]], "relaxed_in": "r²SCAN+rVV10", "starting_structure": "a calculated one from the Alexandria database"}, "ground_state": {"method": "r²SCAN+rVV10", "program": "dft", "energy_above_hull_meV_per_atom": 21, "band_gap_eV": 1.71, "magnetic_order": "none"}, "notes_on_the_results": {"notes": ["The gap with spin–orbit coupling is HSE06's, less the 0.06 eV that the coupling takes from the gap in r²SCAN on this structure."]}, "run_times": {"this_property": ["HSE06 single point (8 atoms, 4×4×4 k-mesh): 8 s on 16 vCPUs (AMD EPYC).", "r²SCAN single point, 2 runs (8 atoms): 7 s (192 k-points) and 8 s (4×4×4 k-mesh) on 4 vCPUs.", "r²SCAN single point with band energies, 2 runs (8 atoms, 4×4×4 k-mesh): 5 s (bands at 3 k-points) and 8 s (bands at 42 k-points) on 4 vCPUs (AMD EPYC).", "r²SCAN+SOC single point with band energies (8 atoms, 4×4×4 k-mesh, with a search for the band edges over many further k-points): 16 s on 16 vCPUs (AMD EPYC).", "Together these used 8.3 vCPU-minutes.", "Of these, the runs added for a study of the band edges with spin–orbit coupling (methods run: r²SCAN, r²SCAN+SOC) used 6.1 vCPU-minutes.", "A calculation may also rest on runs that weren't added for it."]}}